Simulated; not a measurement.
{"formula": "Hg3GeTe2F6", "space_group": "P-3m1", "property": "relaxed structure and formation energy", "method": {"name": "r²SCAN+rVV10", "program": "dft", "known_error": "On layered crystals in our tests, it missed measured formation enthalpies by 0.08 eV per atom and volumes by 1.9% on average; but in 131 F-rich crystals, r²SCAN+rVV10, mostly without a U, made every volume smaller than the measured one, by 6% on average. Its competing phases and elements may have used any of our builds. Put on one zero, their energies agreed within 0.13 meV per atom in nine of ten, but about one magnetic run in fifty ended in another state."}, "notes": ["The values with spin–orbit coupling rest on a further run, with no atom moved. All the others leave it out.", "The hull is built from a list of measured and predicted phases of these elements, in the same method. Most of those were relaxed by a learned potential and then loosely by DFT, which in a few left the potential's cell as it was.", "The gap of a halide in r²SCAN+rVV10 is typically 25 to 35% too narrow, by our tests."], "values": {"formation_energy_eV_per_atom": -1.669, "energy_above_hull_meV_per_atom": 47, "cohesive_energy_eV_per_atom": 3.05, "band_gap_eV": 2.78, "gap_is_direct": false, "least_direct_gap_eV": 3.04, "density_g_per_cm3": 7.32, "volume_Å3_per_atom": 19.74, "magnetic_order": "none", "formation_energy_with_spin_orbit_eV_per_atom": -1.667, "band_gap_with_spin_orbit_eV": 2.73, "least_direct_gap_with_spin_orbit_eV": 2.97, "dimensions_of_bonding": 2, "is_polar": false, "nearest_neighbours_Å": {"Ge–F": 1.81, "Hg–Te": 2.65}, "neighbours": {"Hg": "2 Te at 2.65 Å (180° apart) [2 more Te at 3.88 Å]", "Ge": "6 F at 1.81 Å [GeF₆ octahedron]", "Te": "3 Hg at 2.65 Å", "F": "1 Ge at 1.81 Å"}, "shortest_distances_of_other_pairs_Å": {"Hg–F": 2.95, "Hg–Hg": 3.83}, "lowest_mixture_of_other_formulas": [{"formula": "HgGeF5", "space_group": "P-1", "share_of_atoms": 0.35, "formation_energy_eV_per_atom": -2.296, "structure_is_by_analogy": true}, {"formula": "HgTe", "space_group": "F-43m", "share_of_atoms": 0.3, "formation_energy_eV_per_atom": -0.161, "structure_is_from": "the Materials Project"}, {"formula": "Hg2GeF6", "space_group": "P-1", "share_of_atoms": 0.225, "formation_energy_eV_per_atom": -2.133, "structure_is_by_analogy": true}, {"formula": "GeTe2F12", "space_group": "Pnnm", "share_of_atoms": 0.125, "formation_energy_eV_per_atom": -2.402, "structure_is_by_analogy": true}], "energy_above_that_mixture_meV_per_atom": -37}, "structure": {"cell": {"a": 7.661, "c": 4.661}, "sites": [["Hg", "3e", 0.5, 0, 0], ["Ge", "1b", 0, 0, 0.5], ["Te", "2d", "1/3", "2/3", 0.3149], ["F", "6i", 0.1121, 0.8879, 0.2802]], "relaxed_in": "r²SCAN+rVV10", "before_relaxation": {"source": "a calculated one, made by putting other elements into a structure from the Materials Project or the Crystallography Open Database and relaxing it with the learned potential PET-OMat", "space_group": "P-3m1", "cell": {"a": 7.739, "c": 5.55}, "sites": [["Hg", "3e", 0.5, 0, 0], ["Ge", "1b", 0, 0, 0.5], ["Te", "2d", "1/3", "2/3", 0.2683], ["F", "6i", 0.1128, 0.8872, 0.3095]]}}, "notes_on_the_results": {"notes": ["DFT reaches this structure both by itself and after a learned potential has taken the relaxation's first steps. No distortion of lower symmetry was looked for, except any that an order of spins or orbitals brings, so the crystal may be unstable against one.", "The strongest bonds, judged by their lengths, form layers and separate GeF₆ groups, and the shortest contact between those is Te–F at 2.94 Å.", "The formation energy is relative to solid Hg, diamond Ge, trigonal Te and F₂ molecules.", "The crystal lies 47 meV per atom above another structure of this formula, one from Alexandria in space group C2/m. That structure has a formation energy of −1.716 eV per atom and 19.4 Å³ per atom, and is listed with 12 atoms in its primitive cell. On its own mesh of k-points, that structure's gap is 2.7 eV in r²SCAN+rVV10.", "No moments survive from a start with parallel spins.", "The band gap is indirect, from M to a point near k = (0, 0, 0.08). The least direct gap lies at a point near k = (0.39, 0.22, 0.5). Here k is in the reciprocal axes of the conventional cell."]}, "run_times": {"relaxation_and_ground_state": ["The learned potential PET-MAD, first guess at the structure, which DFT may not use (12 atoms): 15 s on 4 vCPUs (AMD EPYC).", "r²SCAN+rVV10 single point, 3 runs (12 atoms, 36 k-points): from 11 s to 23 s (spin-polarised) on 4 vCPUs (Intel Xeon), summing to 50 s.", "r²SCAN+rVV10 relaxation, 3 runs (12 atoms, 36 k-points): from 17 s (5 steps) to 33 s (7 steps) on 4 vCPUs (Intel Xeon), summing to 73 s.", "r²SCAN+rVV10 relaxation (12 atoms, 200 k-points, 2 steps): 9 s on 16 vCPUs (Intel Xeon).", "r²SCAN+rVV10 single point with band energies, 2 runs (12 atoms, 36 k-points): 5 s (bands at 56 k-points) and 8 s (bands at 85 k-points) on 16 vCPUs (Intel Xeon).", "r²SCAN+rVV10 single point with band energies, 2 runs (12 atoms, 36 k-points): 13 s (bands at 6 k-points) and 20 s (bands at 30 k-points) on 4 vCPUs (Intel Xeon).", "r²SCAN+rVV10+SOC single point with band energies (12 atoms, 36 k-points, bands at 12 k-points): 12 s on 16 vCPUs (Intel Xeon).", "Together these used 20 vCPU-minutes."]}}